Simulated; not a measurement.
{"formula": "ZnTe", "space_group": "F-43m", "property": "point defect", "of": {"defect": "Te on Zn's site"}, "method": {"name": "DD-RSH-CAM supercell at one k-point, with the atoms relaxed from where r²SCAN+rVV10 left them after a search in PBEsol, and corrected for its size, with r²SCAN+rVV10's changes of energy in a larger supercell of 128 atoms", "program": "VASP 6.6.1, with our DFT code for the band gap and the permittivities, our DFT code for the search for higher spins, and pydefect 0.10.1 for the correction", "known_error": "This sort of defect wasn't checked systematically, but donors' levels deeper than 0.1 eV were 0.4 eV from measured ones on average, and anion vacancies' 0.2 eV; those tests had no larger supercell and no relaxation in the hybrid."}, "notes": ["Charges from +4 to −2 were calculated, in a supercell of 54 atoms whose images lie 12.9 Å apart. There, at one mean-value k-point, away from Γ, VASP relaxed 26 defect structures with PBEsol, and then, with r²SCAN+rVV10, the best at each charge that the defect held. A relaxation stops, often at its first step in the second functional, once it is predicted to gain under 4 meV more in the first or 8 meV in the second, and that gain is counted. One that runs out of steps may have up to 50 meV left. The size correction (after Kumagai and Oba) uses a static permittivity of 10.3.", "Only the nearest neighbours are listed, so longer bonds may be left out.", "The remaining notes are on the crystal's structure and ground state.", "The gap in r²SCAN+rVV10 is typically 20 to 30% too narrow, by our tests.", "With spin–orbit coupling a gap in r²SCAN+rVV10 is usually too narrow, so it needn't be nearer the real one than the gap without."], "caution": "Some of these results are doubtful; see the notes after them.", "values": {"host_band_gap_eV": 2.8, "stable_charges": [2, 1, 0, -1, -2], "transition_levels": [{"charges": "+2/+1", "above_valence_band_eV": 0.35, "below_conduction_band_eV": 2.46}, {"charges": "+1/0", "above_valence_band_eV": 0.73, "below_conduction_band_eV": 2.08}, {"charges": "0/-1", "above_valence_band_eV": 1.67, "below_conduction_band_eV": 1.14}, {"charges": "-1/-2", "above_valence_band_eV": 1.71, "below_conduction_band_eV": 1.09}]}, "structure": {"cell": {"a": 6.082}, "sites": [["Zn", "4a", 0, 0, 0], ["Te", "4c", 0.25, 0.25, 0.25]], "relaxed_in": "r²SCAN+rVV10", "starting_structure": "a measured one from the Crystallography Open Database"}, "ground_state": {"method": "r²SCAN+rVV10", "program": "our DFT code", "energy_above_hull_meV_per_atom": 0, "magnetic_order": "none"}, "notes_on_the_results": {"notes": ["VASP then relaxed the perfect cell and five of the defect's structures in DD-RSH-CAM, on the same lattice but without dispersion forces. The perfect cell's atoms hardly moved. The valence-band top is the perfect cell's highest level, moved by r²SCAN's step from its k-point to the true top, and the gap of 2.8 eV is DD-RSH-CAM's by our DFT code. These values leave out spin–orbit coupling, which narrows the ground state's gap by 0.28 eV. DD-RSH-CAM's share of exact exchange falls from 100% at short range to 13% at long range, which is the inverse of the crystal's electronic permittivity, and is half way between at 0.4 Å.", "With r²SCAN+rVV10, VASP also relaxed the states that are stable or nearly so in a larger supercell, of 128 atoms whose images lie 17.2 Å apart, and corrected them likewise. That changed their energies by +0.08 eV at +2, +0.13 eV at +1, +0.06 eV at 0, +0.26 eV at −1 and +0.28 eV at −2. DD-RSH-CAM wasn't run in that cell, and its energies at those charges are given the same changes. A still larger cell might move a level by up to as much again, either way.", "As the Fermi level rises through the gap, the defect's charge goes from +2 to +1, then 0, then −1, then −2. (+2/+1) lies 0.35 eV above the valence-band top and 2.46 eV below the conduction-band bottom. (+1/0) lies 0.73 eV above the valence-band top and 2.08 eV below the conduction-band bottom. (0/−1) lies 1.67 eV above the valence-band top and 1.14 eV below the conduction-band bottom. (−1/−2) lies 1.71 eV above the valence-band top and 1.09 eV below the conduction-band bottom.", "Counting from the valence-band top, the study from r²SCAN+rVV10's energies, in HSE06's gap of 2.3 eV, has (+2/+1) at 0.16 eV; (+1/0) at 0.58 eV; (0/−1) at 1.42 eV; (−1/−2) at 1.50 eV. That puts (+2/+1) 2.16 eV, (+1/0) 1.74 eV, (0/−1) 0.90 eV and (−1/−2) 0.82 eV below HSE06's conduction-band bottom.", "At a charge of +2, it has 4 Te at 2.83 to 2.96 Å, where Zn had 4 Te at 2.63 Å. At a charge of +1, with one unpaired electron and 84% of the atoms' spin on two Te, it has 4 Te at 2.82 to 3.26 Å, where Zn had 4 Te at 2.63 Å, and lies 0.8 Å off the site. At a charge of 0, it has 3 Te at 2.79 to 2.89 Å, where Zn had 4 Te at 2.63 Å, and lies 1.1 Å off the site. At a charge of −1, with one unpaired electron and 63% of the atoms' spin on one Te, it has 4 Te at 2.85 to 3.47 Å and 2 Zn at 3.46 Å, where Zn had 4 Te at 2.63 Å, and lies 1.5 Å off the site, and 2 Te atoms have moved 0.7 Å away from the defect's site. At a charge of −2, it has 2 Zn at 2.71 Å and 2 Te at 2.84 to 2.97 Å, where Zn had 4 Te at 2.63 Å, and lies 1.7 Å off the site, and one Te atom has moved 1.5 Å away from the defect's site.", "Where a closed shell's last filled and first empty orbitals lay close in energy and were at least partly localised, our DFT code relaxed it in r²SCAN+rVV10 both without spin and as a triplet, in the first supercell. For the charge of 0, where they lay 0.96 eV apart, the triplet lies 0.14 eV higher than the closed shell. So the spin at 0 is unsure in r²SCAN+rVV10. Our DFT code then ran DD-RSH-CAM on both spins, each held at its own structure in r²SCAN+rVV10. In DD-RSH-CAM the triplet at 0 is 0.19 eV higher than the closed shell. The spins' order may differ in the larger supercell, where they weren't compared. No state with opposed spins and no net moment was sought.", "The defect's own relaxation in DD-RSH-CAM gained 0.05 eV at +2, 0.03 eV at +1, 0.03 eV at 0, 0.03 eV at −1 and 0.05 eV at −2.", "No figures are given for its capture of a hole at a charge of −1, since the larger supercell changed the energies of the two charges very unequally, but the atoms' relaxation between them was calculated only in the smaller one.", "The charge −1 is stable by only 0.02 eV, which is within this method's error, so it may not be stable at all."]}, "run_times": {"this_property": ["Our DFT code, r²SCAN DFPT permittivity and Born charges with their ground state (2 atoms, 7×7×7 k-mesh, 7×7×7 k-mesh for the density and further k-points of its own for the field's response): 11 s on 4 vCPUs (AMD EPYC).", "Our DFT code, RPA@r²SCAN dielectric matrix at one q-point with its ground state (2 atoms, 2×2×2 k-mesh, 505 empty bands, 150 eV screening cutoff): 3 s on 4 vCPUs (AMD EPYC).", "Our DFT code, DD-RSH-CAM single point (2 atoms, 6×6×6 k-mesh): 6 s on 16 vCPUs (AMD EPYC).", "Our DFT code, DD-RSH-CAM's screened stand-in single point with band energies (2 atoms, 6×6×6 k-mesh, bands at 3 k-points): 15 s on 16 vCPUs (AMD EPYC).", "Our DFT code, r²SCAN single point, 2 runs (2 atoms): 4 s (6×6×6 k-mesh) and 5 s (9×9×9 k-mesh) on 4 vCPUs (AMD EPYC).", "Our DFT code, r²SCAN single point with band energies, 3 runs (2 atoms): from 3 s (6×6×6 k-mesh, bands at 9 k-points) to 4 s (6×6×6 k-mesh, bands at 45 k-points) on 4 vCPUs (AMD EPYC), summing to 10 s.", "Our DFT code, HSE06 single point with band energies (2 atoms, 6×6×6 k-mesh, bands at 3 k-points): 14 s on 16 vCPUs (AMD EPYC).", "Our DFT code, r²SCAN DFPT Γ-point phonons, permittivity and Born charges with their ground state (2 atoms, 7×7×7 k-mesh, 7×7×7 k-mesh for the density and further k-points of its own for the field's response): 13 s on 4 vCPUs (AMD EPYC).", "pydefect, finite-size charge corrections, 33 runs: 2 to 4 s each on 4 vCPUs, summing to 84 s.", "Our DFT code, r²SCAN+rVV10 relaxation of a supercell's atoms, to compare its spins, 2 runs (54 atoms, 1 k-point): 1.8 min (2 steps) and 9.0 min (spin-polarised, 7 steps) on 4 vCPUs (Intel Xeon).", "Our DFT code, DD-RSH-CAM single point of a supercell, to compare its spins, 2 runs (54 atoms, 1 k-point): 3.2 min and 5.7 min (spin-polarised) on 4 vCPUs (Intel Xeon).", "Its runs, timed or not, include those on the perfect crystal, and the semilocal search for the defect's structures."]}}